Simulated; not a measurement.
{"material": "amorphous La₀.₇Ta₀.₃O₁.₅₄N₀.₁₇ on GaN", "family": "amorphous insulators on GaN and silicon carbide", "design": {"channel": "GaN", "host": "La", "guest": "Ta", "share": 0.3, "nitrogen": 0.1}, "what": "one periodic stack of amorphous La₀.₇Ta₀.₃O₁.₅₄N₀.₁₇ and GaN(0001), with two interfaces", "formula": "Ga120La26Ta11H18N127O65", "method": "Quenched from the melt with the learned potential PET-MAD, and partly relaxed in r²SCAN with the channel's inner planes held. The barriers use this stack's line-up, HSE06 edges for the channel, and dielectric-dependent PBE0 edges for the vibrating glass. The channel is two mirrored halves, whose backs are capped with hydrogen and face each other across a gap.", "check_against_measurements": {"summary": "Barriers for holes were compared with 18 photoemission values from three groups, mostly of simple oxides on GaN. A change of insulator within one group's values was 0.63 eV off, against 1.03 eV for predicting no change, but among the metal oxides alone it was hardly better than predicting no change. Barriers for electrons failed the same check (1.6 eV off, no better than no change), and oxynitrides, the interface's own dipole and the other properties are unchecked.", "properties": {"barrier for holes": {"bar": "missed, with an error in a change of 0.63 eV, where 0.5 was allowed and predicting no change gives 1.03", "least_change_taken_as_resolved": "0.65 eV"}}, "failed": {"barrier for electrons": "an error in a change of 1.63 eV, against a bar of 0.50 and 1.60 for predicting no change"}}, "known_limit": "Against 12 measured cases on GaN and SiC, ten of this method's conduction edges were within about 0.8 eV, as often high as low. MgO's was about 3 eV too low, and that of an oxide of Al and Ti 1.5 eV too high. So a change in the barrier for electrons between insulators was no better than predicting none.", "caveats": ["By our own rule, a cell is partly crystallised if its cations' strongest Bragg peak is over half a perfect crystal's. Glassy ones have 0.15 to 0.4 of it, and some lie between.", "The hybrid's gaps of these glasses can miss those of real films by about 2 eV either way. Silica's is 9.9 eV against a measured 8.9 (Afanas'ev and Stesmans, 2000), and MgO's barriers on GaN are 2.3 eV for holes and 0.1 for electrons, against a measured 1.2 and 2.8 (Supardan and colleagues, 2019)."], "against_photoemission": "This very pair wasn't compared. In the check's La₂O₃ on GaN, the barrier for holes is 0.97 eV below one group's measured value. Nitrogen moves the valence edge, and this design may miss by another amount.", "quench_ps": 13.8, "partly_crystallised": false, "strongest_bragg_peak_of_the_cations": 0.286, "barriers_ev": {"electrons": 1.759, "holes": 0.145}, "r2scan_gap_at_one_k_point_ev": 1.354, "largest_force_left_ev_angstrom": 0.131, "structure_from_learned_potential": {"lattice_angstrom": [[9.567, 5.524, 0.0], [-9.567, 5.524, 0.0], [0.0, 0.0, 46.56]], "sites_fractional": [["Ga", 0.0063, 0.496, 0.5987], ["Ga", 0.1637, 0.8269, 0.6025], ["Ga", 0.001, 0.9982, 0.6044], ["Ga", 0.1663, 0.3292, 0.6036], ["Ga", 0.3356, 0.6682, 0.6003], ["Ga", 0.3316, 0.1655, 0.6041], ["Ga", 0.4993, 0.5019, 0.6013], ["Ga", 0.6675, 0.8338, 0.6052], ["Ga", 0.4983, 0.9988, 0.6042], ["Ga", 0.667, 0.333, 0.5926], ["Ga", 0.8354, 0.6662, 0.5996], ["Ga", 0.832, 0.1699, 0.604], ["N", 0.1691, 0.667, 0.587], ["N", 0.3307, 0.9984, 0.5903], ["N", 0.167, 0.1645, 0.5893], ["N", 0.3318, 0.4983, 0.5883], ["N", 0.5032, 0.8357, 0.5893], ["N", 0.4982, 0.3321, 0.5886], ["N", 0.6677, 0.6675, 0.589], ["N", 0.8337, 0.0013, 0.5906], ["N", 0.664, 0.1641, 0.5881], ["N", 0.8372, 0.4981, 0.5871], ["N", 0.0009, 0.8335, 0.5884], ["N", 0.0007, 0.3271, 0.588], ["Ga", 0.1678, 0.6679, 0.5457], ["Ga", 0.3331, 0.9999, 0.5476], ["Ga", 0.1661, 0.1661, 0.5473], ["Ga", 0.3322, 0.4993, 0.5465], ["Ga", 0.5013, 0.834, 0.5472], ["Ga", 0.4968, 0.3328, 0.5457], ["Ga", 0.6664, 0.6677, 0.5468], ["Ga", 0.8336, 0.9998, 0.548], ["Ga", 0.6666, 0.1633, 0.5458], ["Ga", 0.8357, 0.5017, 0.5448], ["Ga", 0.0012, 0.835, 0.5466], ["Ga", 0.0002, 0.3311, 0.5464], ["N", 0.0, 0.5, 0.5331], ["N", 0.1667, 0.8333, 0.5331], ["N", 0.0, 0.0, 0.5331], ["N", 0.1667, 0.3333, 0.5331], ["N", 0.3333, 0.6667, 0.5331], ["N", 0.3333, 0.1667, 0.5331], ["N", 0.5, 0.5, 0.5331], ["N", 0.6667, 0.8333, 0.5331], ["N", 0.5, 0.0, 0.5331], ["N", 0.6667, 0.3333, 0.5331], ["N", 0.8333, 0.6667, 0.5331], ["N", 0.8333, 0.1667, 0.5331], ["Ga", 0.0, 0.5, 0.491], ["Ga", 0.1667, 0.8333, 0.491], ["Ga", 0.0, 0.0, 0.491], ["Ga", 0.1667, 0.3333, 0.491], ["Ga", 0.3333, 0.6667, 0.491], ["Ga", 0.3333, 0.1667, 0.491], ["Ga", 0.5, 0.5, 0.491], ["Ga", 0.6667, 0.8333, 0.491], ["Ga", 0.5, 0.0, 0.491], ["Ga", 0.6667, 0.3333, 0.491], ["Ga", 0.8333, 0.6667, 0.491], ["Ga", 0.8333, 0.1667, 0.491], ["N", 0.1667, 0.6667, 0.4773], ["N", 0.3333, 1.0, 0.4773], ["N", 0.1667, 0.1667, 0.4773], ["N", 0.3333, 0.5, 0.4773], ["N", 0.5, 0.8333, 0.4773], ["N", 0.5, 0.3333, 0.4773], ["N", 0.6667, 0.6667, 0.4773], ["N", 0.8333, 1.0, 0.4773], ["N", 0.6667, 0.1667, 0.4773], ["N", 0.8333, 0.5, 0.4773], ["N", 0.0, 0.8333, 0.4773], ["N", 1.0, 0.3333, 0.4773], ["Ga", 0.1667, 0.6667, 0.4353], ["Ga", 0.3333, 1.0, 0.4353], ["Ga", 0.1667, 0.1667, 0.4353], ["Ga", 0.3333, 0.5, 0.4353], ["Ga", 0.5, 0.8333, 0.4353], ["Ga", 0.5, 0.3333, 0.4353], ["Ga", 0.6667, 0.6667, 0.4353], ["Ga", 0.8333, 1.0, 0.4353], ["Ga", 0.6667, 0.1667, 0.4353], ["Ga", 0.8333, 0.5, 0.4353], ["Ga", 0.0, 0.8333, 0.4353], ["Ga", 1.0, 0.3333, 0.4353], ["N", 0.0, 0.5, 0.4215], ["N", 0.1667, 0.8333, 0.4215], ["N", 0.0, 0.0, 0.4215], ["N", 0.1667, 0.3333, 0.4215], ["N", 0.3333, 0.6667, 0.4215], ["N", 0.3333, 0.1667, 0.4215], ["N", 0.5, 0.5, 0.4215], ["N", 0.6667, 0.8333, 0.4215], ["N", 0.5, 0.0, 0.4215], ["N", 0.6667, 0.3333, 0.4215], ["N", 0.8333, 0.6667, 0.4215], ["N", 0.8333, 0.1667, 0.4215], ["Ga", 0.0, 0.5, 0.3795], ["Ga", 0.1667, 0.8333, 0.3795], ["Ga", 0.0, 0.0, 0.3795], ["Ga", 0.1667, 0.3333, 0.3795], ["Ga", 0.3333, 0.6667, 0.3795], ["Ga", 0.3333, 0.1667, 0.3795], ["Ga", 0.5, 0.5, 0.3795], ["Ga", 0.6667, 0.8333, 0.3795], ["Ga", 0.5, 0.0, 0.3795], ["Ga", 0.6667, 0.3333, 0.3795], ["Ga", 0.8333, 0.6667, 0.3795], ["Ga", 0.8333, 0.1667, 0.3795], ["N", 0.1667, 0.6667, 0.3657], ["N", 0.3333, 1.0, 0.3657], ["N", 0.1667, 0.1667, 0.3657], ["N", 0.3333, 0.5, 0.3657], ["N", 0.5, 0.8333, 0.3657], ["N", 0.5, 0.3333, 0.3657], ["N", 0.6667, 0.6667, 0.3657], ["N", 0.8333, 1.0, 0.3657], ["N", 0.6667, 0.1667, 0.3657], ["N", 0.8333, 0.5, 0.3657], ["N", 0.0, 0.8333, 0.3657], ["N", 1.0, 0.3333, 0.3657], ["H", 0.3333, 1.0, 0.3438], ["H", 0.1667, 0.1667, 0.3438], ["H", 0.3333, 0.5, 0.3438], ["H", 0.5, 0.8333, 0.3438], ["H", 0.6667, 0.6667, 0.3438], ["H", 0.6667, 0.1667, 0.3438], ["H", 0.8333, 0.5, 0.3438], ["H", 0.0, 0.8333, 0.3438], ["H", 1.0, 0.3333, 0.3438], ["Ga", 0.0007, 0.4912, 0.9985], ["Ga", 0.1679, 0.8319, 0.9985], ["Ga", 0.9982, 0.0014, 0.9958], ["Ga", 0.1754, 0.3388, 0.0011], ["Ga", 0.3354, 0.6674, 0.0018], ["Ga", 0.334, 0.1657, 0.0086], ["Ga", 0.5021, 0.499, 0.0014], ["Ga", 0.6649, 0.829, 0.9995], ["Ga", 0.5022, 0.9994, 0.0012], ["Ga", 0.6687, 0.3302, 0.0017], ["Ga", 0.8295, 0.662, 0.9986], ["Ga", 0.8242, 0.159, 0.0001], ["N", 0.1645, 0.6642, 0.013], ["N", 0.3322, 0.9968, 0.0141], ["N", 0.1652, 0.1642, 0.0132], ["N", 0.339, 0.5036, 0.0151], ["N", 0.5016, 0.834, 0.0146], ["N", 0.5014, 0.332, 0.0151], ["N", 0.6682, 0.6639, 0.0142], ["N", 0.8337, 0.9967, 0.0129], ["N", 0.664, 0.1643, 0.0152], ["N", 0.8366, 0.4991, 0.0131], ["N", 0.9994, 0.8334, 0.0105], ["N", 0.9995, 0.3255, 0.0133], ["Ga", 0.1657, 0.6659, 0.0554], ["Ga", 0.3331, 0.9973, 0.0568], ["Ga", 0.1636, 0.1658, 0.0563], ["Ga", 0.3343, 0.5007, 0.0566], ["Ga", 0.5011, 0.8333, 0.0562], ["Ga", 0.5021, 0.3352, 0.0573], ["Ga", 0.6676, 0.6671, 0.0559], ["Ga", 0.8335, 0.9994, 0.0551], ["Ga", 0.6668, 0.1663, 0.0566], ["Ga", 0.8348, 0.5009, 0.0554], ["Ga", 0.9997, 0.8337, 0.0543], ["Ga", 0.9993, 0.3324, 0.0555], ["N", 0.0, 0.5, 0.0695], ["N", 0.1667, 0.8333, 0.0695], ["N", 0.0, 0.0, 0.0695], ["N", 0.1667, 0.3333, 0.0695], ["N", 0.3333, 0.6667, 0.0695], ["N", 0.3333, 0.1667, 0.0695], ["N", 0.5, 0.5, 0.0695], ["N", 0.6667, 0.8333, 0.0695], ["N", 0.5, 0.0, 0.0695], ["N", 0.6667, 0.3333, 0.0695], ["N", 0.8333, 0.6667, 0.0695], ["N", 0.8333, 0.1667, 0.0695], ["Ga", 0.0, 0.5, 0.1116], ["Ga", 0.1667, 0.8333, 0.1116], ["Ga", 0.0, 0.0, 0.1116], ["Ga", 0.1667, 0.3333, 0.1116], ["Ga", 0.3333, 0.6667, 0.1116], ["Ga", 0.3333, 0.1667, 0.1116], ["Ga", 0.5, 0.5, 0.1116], ["Ga", 0.6667, 0.8333, 0.1116], ["Ga", 0.5, 0.0, 0.1116], ["Ga", 0.6667, 0.3333, 0.1116], ["Ga", 0.8333, 0.6667, 0.1116], ["Ga", 0.8333, 0.1667, 0.1116], ["N", 0.1667, 0.6667, 0.1253], ["N", 0.3333, 1.0, 0.1253], ["N", 0.1667, 0.1667, 0.1253], ["N", 0.3333, 0.5, 0.1253], ["N", 0.5, 0.8333, 0.1253], ["N", 0.5, 0.3333, 0.1253], ["N", 0.6667, 0.6667, 0.1253], ["N", 0.8333, 1.0, 0.1253], ["N", 0.6667, 0.1667, 0.1253], ["N", 0.8333, 0.5, 0.1253], ["N", 0.0, 0.8333, 0.1253], ["N", 1.0, 0.3333, 0.1253], ["Ga", 0.1667, 0.6667, 0.1673], ["Ga", 0.3333, 1.0, 0.1673], ["Ga", 0.1667, 0.1667, 0.1673], ["Ga", 0.3333, 0.5, 0.1673], ["Ga", 0.5, 0.8333, 0.1673], ["Ga", 0.5, 0.3333, 0.1673], ["Ga", 0.6667, 0.6667, 0.1673], ["Ga", 0.8333, 1.0, 0.1673], ["Ga", 0.6667, 0.1667, 0.1673], ["Ga", 0.8333, 0.5, 0.1673], ["Ga", 0.0, 0.8333, 0.1673], ["Ga", 1.0, 0.3333, 0.1673], ["N", 0.0, 0.5, 0.1811], ["N", 0.1667, 0.8333, 0.1811], ["N", 0.0, 0.0, 0.1811], ["N", 0.1667, 0.3333, 0.1811], ["N", 0.3333, 0.6667, 0.1811], ["N", 0.3333, 0.1667, 0.1811], ["N", 0.5, 0.5, 0.1811], ["N", 0.6667, 0.8333, 0.1811], ["N", 0.5, 0.0, 0.1811], ["N", 0.6667, 0.3333, 0.1811], ["N", 0.8333, 0.6667, 0.1811], ["N", 0.8333, 0.1667, 0.1811], ["Ga", 0.0, 0.5, 0.2231], ["Ga", 0.1667, 0.8333, 0.2231], ["Ga", 0.0, 0.0, 0.2231], ["Ga", 0.1667, 0.3333, 0.2231], ["Ga", 0.3333, 0.6667, 0.2231], ["Ga", 0.3333, 0.1667, 0.2231], ["Ga", 0.5, 0.5, 0.2231], ["Ga", 0.6667, 0.8333, 0.2231], ["Ga", 0.5, 0.0, 0.2231], ["Ga", 0.6667, 0.3333, 0.2231], ["Ga", 0.8333, 0.6667, 0.2231], ["Ga", 0.8333, 0.1667, 0.2231], ["N", 0.1667, 0.6667, 0.2369], ["N", 0.3333, 1.0, 0.2369], ["N", 0.1667, 0.1667, 0.2369], ["N", 0.3333, 0.5, 0.2369], ["N", 0.5, 0.8333, 0.2369], ["N", 0.5, 0.3333, 0.2369], ["N", 0.6667, 0.6667, 0.2369], ["N", 0.8333, 1.0, 0.2369], ["N", 0.6667, 0.1667, 0.2369], ["N", 0.8333, 0.5, 0.2369], ["N", 0.0, 0.8333, 0.2369], ["N", 1.0, 0.3333, 0.2369], ["H", 0.3333, 1.0, 0.2588], ["H", 0.1667, 0.1667, 0.2588], ["H", 0.3333, 0.5, 0.2588], ["H", 0.5, 0.8333, 0.2588], ["H", 0.6667, 0.6667, 0.2588], ["H", 0.6667, 0.1667, 0.2588], ["H", 0.8333, 0.5, 0.2588], ["H", 0.0, 0.8333, 0.2588], ["H", 1.0, 0.3333, 0.2588], ["O", 0.0042, 0.4668, 0.9594], ["Ta", 0.2069, 0.5126, 0.6626], ["O", 0.6557, 0.8049, 0.9611], ["O", 0.4475, 0.5407, 0.7508], ["O", 0.444, 0.768, 0.7307], ["O", 0.9265, 0.4513, 0.8174], ["O", 0.3464, 0.684, 0.962], ["La", 0.7816, 0.1641, 0.7417], ["La", 0.1137, 0.6752, 0.8029], ["O", 0.3359, 0.1882, 0.6442], ["La", 0.6423, 0.8229, 0.8203], ["Ta", 0.5907, 0.7211, 0.7373], ["La", 0.5507, 0.4029, 0.8689], ["O", 0.0086, 0.0284, 0.9556], ["O", 0.6733, 0.2581, 0.8643], ["N", 0.5124, 0.5424, 0.8183], ["O", 0.2156, 0.508, 0.7945], ["O", 0.2726, 0.23, 0.7022], ["O", 0.6771, 0.0783, 0.6966], ["O", 0.8427, 0.6334, 0.6383], ["O", 0.3282, 0.4746, 0.8685], ["La", 0.1723, 0.9697, 0.6746], ["O", 0.8153, 0.1255, 0.9015], ["Ta", 0.3545, 0.3524, 0.6672], ["O", 0.5091, 0.4775, 0.962], ["O", 0.3115, 0.1992, 0.8634], ["O", 0.697, 0.3202, 0.7327], ["Ta", 0.3639, 0.8335, 0.9373], ["La", 0.6372, 0.2252, 0.6706], ["O", 0.0019, 0.8327, 0.9074], ["La", 0.6872, 0.6374, 0.6737], ["N", 0.0291, 0.0647, 0.8768], ["Ta", 0.9782, 0.6132, 0.6616], ["O", 0.791, 0.1484, 0.9611], ["N", 0.1132, 0.8987, 0.8084], ["O", 0.362, 0.968, 0.6976], ["O", 0.2103, 0.3633, 0.9627], ["La", 0.63, 0.1531, 0.924], ["Ta", 0.6061, 0.1449, 0.8293], ["La", 0.9449, 0.8757, 0.7755], ["La", 0.9962, 0.2813, 0.8024], ["O", 0.6937, 0.8452, 0.7666], ["O", 0.6679, 0.8277, 0.6447], ["O", 0.8758, 0.0499, 0.8241], ["O", 0.1344, 0.7881, 0.6417], ["O", 0.225, 0.6862, 0.9115], ["O", 0.5024, 0.8459, 0.9123], ["O", 0.6903, 0.6153, 0.7272], ["Ta", 0.1244, 0.1372, 0.7323], ["O", 0.497, 0.4916, 0.6406], ["O", 0.9066, 0.6405, 0.7737], ["La", 0.9639, 0.8192, 0.8538], ["O", 0.8075, 0.6353, 0.9579], ["O", 0.7121, 0.1558, 0.7965], ["O", 0.3642, 0.1604, 0.76], ["La", 0.778, 0.8328, 0.9245], ["O", 0.6088, 0.5782, 0.9102], ["La", 0.7249, 0.5192, 0.8053], ["La", 0.9991, 0.2552, 0.9397], ["O", 0.0356, 0.5002, 0.6379], ["O", 0.5506, 0.2846, 0.8184], ["O", 0.9828, 0.731, 0.6911], ["O", 0.4858, 0.9944, 0.9615], ["Ta", 0.3397, 0.5168, 0.827], ["O", 0.7619, 0.8625, 0.8697], ["O", 0.2053, 0.2923, 0.9092], ["La", 0.917, 0.4539, 0.8658], ["O", 0.3577, 0.9777, 0.9099], ["N", 0.338, 0.506, 0.6884], ["O", 0.8126, 0.1895, 0.6425], ["N", 0.1872, 0.3437, 0.6445], ["O", 0.0057, 0.2848, 0.8588], ["La", 0.0082, 0.6446, 0.9322], ["O", 0.1073, 0.5642, 0.6906], ["O", 0.8239, 0.4577, 0.6791], ["N", 0.1019, 0.9584, 0.7294], ["La", 0.9139, 0.5444, 0.7308], ["O", 0.6666, 0.8113, 0.7007], ["Ta", 0.1763, 0.2569, 0.8688], ["O", 0.1676, 0.6961, 0.7526], ["La", 0.2904, 0.1379, 0.8087], ["O", 0.3319, 0.6699, 0.6408], ["O", 0.1907, 0.8427, 0.9582], ["O", 0.6538, 0.3223, 0.9623], ["La", 0.1856, 0.0423, 0.9208], ["O", 0.4172, 0.0054, 0.8265], ["La", 0.3468, 0.8336, 0.8682], ["Ta", 0.8556, 0.0627, 0.8655], ["O", 0.3902, 0.7109, 0.8324], ["O", 0.6427, 0.0103, 0.8507], ["La", 0.4833, 0.8526, 0.6785], ["O", 0.7926, 0.4594, 0.9124], ["O", 0.0079, 0.9914, 0.6439], ["O", 0.7858, 0.5589, 0.8531], ["O", 0.805, 0.7572, 0.8146], ["La", 0.5085, 0.3629, 0.7348], ["La", 0.2321, 0.5349, 0.7407], ["La", 0.307, 0.9355, 0.7437], ["O", 0.9779, 0.3759, 0.7517], ["La", 0.3731, 0.5258, 0.9294], ["O", 0.5346, 0.3831, 0.6852], ["La", 0.8571, 0.0438, 0.6707], ["Ta", 0.6464, 0.4603, 0.9372], ["N", 0.9646, 0.1293, 0.7161], ["O", 0.1019, 0.6934, 0.8555], ["O", 0.5112, 0.2992, 0.9153], ["O", 0.0944, 0.1514, 0.7726], ["O", 0.5029, 0.0151, 0.6431], ["O", 0.2086, 0.3023, 0.8256]]}, "structure_after_r2scan": {"lattice_angstrom": [[9.567, 5.524, 0.0], [-9.567, 5.524, 0.0], [0.0, 0.0, 46.56]], "sites_fractional": [["Ga", 0.0058, 0.4975, 0.5991], ["Ga", 0.1636, 0.8285, 0.6029], ["Ga", 0.0013, 0.9999, 0.6048], ["Ga", 0.166, 0.3308, 0.604], ["Ga", 0.3351, 0.6695, 0.6009], ["Ga", 0.3312, 0.1668, 0.6045], ["Ga", 0.4994, 0.5031, 0.6017], ["Ga", 0.6673, 0.835, 0.6056], ["Ga", 0.4985, 0.0004, 0.6047], ["Ga", 0.6674, 0.3343, 0.5935], ["Ga", 0.8358, 0.669, 0.6001], ["Ga", 0.8316, 0.1717, 0.6044], ["N", 0.169, 0.6683, 0.5871], ["N", 0.3308, 0.9998, 0.5903], ["N", 0.1672, 0.1663, 0.5893], ["N", 0.3323, 0.5002, 0.5884], ["N", 0.5029, 0.8367, 0.5894], ["N", 0.4984, 0.3333, 0.5887], ["N", 0.6677, 0.6686, 0.589], ["N", 0.8339, 0.0029, 0.5907], ["N", 0.664, 0.1653, 0.5881], ["N", 0.8371, 0.5001, 0.5874], ["N", 0.0014, 0.8354, 0.5883], ["N", 0.0006, 0.329, 0.5881], ["Ga", 0.168, 0.6681, 0.5461], ["Ga", 0.333, 0.0, 0.548], ["Ga", 0.1661, 0.1663, 0.5477], ["Ga", 0.3321, 0.4996, 0.5469], ["Ga", 0.5013, 0.8342, 0.5475], ["Ga", 0.4969, 0.3328, 0.5461], ["Ga", 0.6665, 0.668, 0.5471], ["Ga", 0.8337, 0.0001, 0.5484], ["Ga", 0.6665, 0.1636, 0.5461], ["Ga", 0.8357, 0.5019, 0.5453], ["Ga", 0.0013, 0.8352, 0.5469], ["Ga", 0.0003, 0.3313, 0.5468], ["N", 0.0, 0.5, 0.5331], ["N", 0.1667, 0.8333, 0.5331], ["N", 0.0, 0.0, 0.5331], ["N", 0.1667, 0.3333, 0.5331], ["N", 0.3333, 0.6667, 0.5331], ["N", 0.3333, 0.1667, 0.5331], ["N", 0.5, 0.5, 0.5331], ["N", 0.6667, 0.8333, 0.5331], ["N", 0.5, 0.0, 0.5331], ["N", 0.6667, 0.3333, 0.5331], ["N", 0.8333, 0.6667, 0.5331], ["N", 0.8333, 0.1667, 0.5331], ["Ga", 0.0, 0.5, 0.491], ["Ga", 0.1667, 0.8333, 0.491], ["Ga", 0.0, 0.0, 0.491], ["Ga", 0.1667, 0.3333, 0.491], ["Ga", 0.3333, 0.6667, 0.491], ["Ga", 0.3333, 0.1667, 0.491], ["Ga", 0.5, 0.5, 0.491], ["Ga", 0.6667, 0.8333, 0.491], ["Ga", 0.5, 0.0, 0.491], ["Ga", 0.6667, 0.3333, 0.491], ["Ga", 0.8333, 0.6667, 0.491], ["Ga", 0.8333, 0.1667, 0.491], ["N", 0.1667, 0.6667, 0.4773], ["N", 0.3333, 1.0, 0.4773], ["N", 0.1667, 0.1667, 0.4773], ["N", 0.3333, 0.5, 0.4773], ["N", 0.5, 0.8333, 0.4773], ["N", 0.5, 0.3333, 0.4773], ["N", 0.6667, 0.6667, 0.4773], ["N", 0.8333, 1.0, 0.4773], ["N", 0.6667, 0.1667, 0.4773], ["N", 0.8333, 0.5, 0.4773], ["N", 0.0, 0.8333, 0.4773], ["N", 1.0, 0.3333, 0.4773], ["Ga", 0.1667, 0.6667, 0.4353], ["Ga", 0.3333, 1.0, 0.4353], ["Ga", 0.1667, 0.1667, 0.4353], ["Ga", 0.3333, 0.5, 0.4353], ["Ga", 0.5, 0.8333, 0.4353], ["Ga", 0.5, 0.3333, 0.4353], ["Ga", 0.6667, 0.6667, 0.4353], ["Ga", 0.8333, 1.0, 0.4353], ["Ga", 0.6667, 0.1667, 0.4353], ["Ga", 0.8333, 0.5, 0.4353], ["Ga", 0.0, 0.8333, 0.4353], ["Ga", 1.0, 0.3333, 0.4353], ["N", 0.0, 0.5, 0.4215], ["N", 0.1667, 0.8333, 0.4215], ["N", 0.0, 0.0, 0.4215], ["N", 0.1667, 0.3333, 0.4215], ["N", 0.3333, 0.6667, 0.4215], ["N", 0.3333, 0.1667, 0.4215], ["N", 0.5, 0.5, 0.4215], ["N", 0.6667, 0.8333, 0.4215], ["N", 0.5, 0.0, 0.4215], ["N", 0.6667, 0.3333, 0.4215], ["N", 0.8333, 0.6667, 0.4215], ["N", 0.8333, 0.1667, 0.4215], ["Ga", 0.0, 0.5, 0.3795], ["Ga", 0.1667, 0.8333, 0.3795], ["Ga", 0.0, 0.0, 0.3795], ["Ga", 0.1667, 0.3333, 0.3795], ["Ga", 0.3333, 0.6667, 0.3795], ["Ga", 0.3333, 0.1667, 0.3795], ["Ga", 0.5, 0.5, 0.3795], ["Ga", 0.6667, 0.8333, 0.3795], ["Ga", 0.5, 0.0, 0.3795], ["Ga", 0.6667, 0.3333, 0.3795], ["Ga", 0.8333, 0.6667, 0.3795], ["Ga", 0.8333, 0.1667, 0.3795], ["N", 0.1667, 0.6667, 0.3657], ["N", 0.3333, 1.0, 0.3657], ["N", 0.1667, 0.1667, 0.3657], ["N", 0.3333, 0.5, 0.3657], ["N", 0.5, 0.8333, 0.3657], ["N", 0.5, 0.3333, 0.3657], ["N", 0.6667, 0.6667, 0.3657], ["N", 0.8333, 1.0, 0.3657], ["N", 0.6667, 0.1667, 0.3657], ["N", 0.8333, 0.5, 0.3657], ["N", 0.0, 0.8333, 0.3657], ["N", 1.0, 0.3333, 0.3657], ["H", 0.3333, 1.0, 0.3438], ["H", 0.1667, 0.1667, 0.3438], ["H", 0.3333, 0.5, 0.3438], ["H", 0.5, 0.8333, 0.3438], ["H", 0.6667, 0.6667, 0.3438], ["H", 0.6667, 0.1667, 0.3438], ["H", 0.8333, 0.5, 0.3438], ["H", 0.0, 0.8333, 0.3438], ["H", 1.0, 0.3333, 0.3438], ["Ga", 0.9997, 0.4928, 0.9983], ["Ga", 0.1667, 0.8323, 0.9986], ["Ga", 0.9978, 0.0034, 0.9957], ["Ga", 0.1744, 0.341, 0.0009], ["Ga", 0.3352, 0.6694, 0.0017], ["Ga", 0.3342, 0.1674, 0.008], ["Ga", 0.5008, 0.5006, 0.0013], ["Ga", 0.6647, 0.8308, 0.9993], ["Ga", 0.5019, 0.0008, 0.0008], ["Ga", 0.6678, 0.3312, 0.0015], ["Ga", 0.8278, 0.6625, 0.9985], ["Ga", 0.8241, 0.1611, 1.0], ["N", 0.1641, 0.665, 0.0134], ["N", 0.3316, 0.9981, 0.0141], ["N", 0.1656, 0.1664, 0.0133], ["N", 0.3385, 0.5053, 0.0152], ["N", 0.5018, 0.836, 0.0146], ["N", 0.501, 0.3336, 0.0153], ["N", 0.6673, 0.6653, 0.0143], ["N", 0.8334, 0.9984, 0.0131], ["N", 0.6634, 0.1654, 0.0153], ["N", 0.8356, 0.4999, 0.0133], ["N", 0.9984, 0.8344, 0.0108], ["N", 0.9988, 0.3274, 0.0135], ["Ga", 0.1656, 0.6659, 0.0552], ["Ga", 0.3331, 0.9976, 0.0565], ["Ga", 0.1636, 0.166, 0.056], ["Ga", 0.3343, 0.5011, 0.0564], ["Ga", 0.501, 0.8336, 0.0559], ["Ga", 0.502, 0.3353, 0.057], ["Ga", 0.6676, 0.6672, 0.0556], ["Ga", 0.8334, 0.9996, 0.0548], ["Ga", 0.6666, 0.1664, 0.0563], ["Ga", 0.8348, 0.501, 0.0551], ["Ga", 0.9992, 0.8336, 0.054], ["Ga", 0.9992, 0.3326, 0.0552], ["N", 0.0, 0.5, 0.0695], ["N", 0.1667, 0.8333, 0.0695], ["N", 0.0, 0.0, 0.0695], ["N", 0.1667, 0.3333, 0.0695], ["N", 0.3333, 0.6667, 0.0695], ["N", 0.3333, 0.1667, 0.0695], ["N", 0.5, 0.5, 0.0695], ["N", 0.6667, 0.8333, 0.0695], ["N", 0.5, 0.0, 0.0695], ["N", 0.6667, 0.3333, 0.0695], ["N", 0.8333, 0.6667, 0.0695], ["N", 0.8333, 0.1667, 0.0695], ["Ga", 0.0, 0.5, 0.1116], ["Ga", 0.1667, 0.8333, 0.1116], ["Ga", 0.0, 0.0, 0.1116], ["Ga", 0.1667, 0.3333, 0.1116], ["Ga", 0.3333, 0.6667, 0.1116], ["Ga", 0.3333, 0.1667, 0.1116], ["Ga", 0.5, 0.5, 0.1116], ["Ga", 0.6667, 0.8333, 0.1116], ["Ga", 0.5, 0.0, 0.1116], ["Ga", 0.6667, 0.3333, 0.1116], ["Ga", 0.8333, 0.6667, 0.1116], ["Ga", 0.8333, 0.1667, 0.1116], ["N", 0.1667, 0.6667, 0.1253], ["N", 0.3333, 1.0, 0.1253], ["N", 0.1667, 0.1667, 0.1253], ["N", 0.3333, 0.5, 0.1253], ["N", 0.5, 0.8333, 0.1253], ["N", 0.5, 0.3333, 0.1253], ["N", 0.6667, 0.6667, 0.1253], ["N", 0.8333, 1.0, 0.1253], ["N", 0.6667, 0.1667, 0.1253], ["N", 0.8333, 0.5, 0.1253], ["N", 0.0, 0.8333, 0.1253], ["N", 1.0, 0.3333, 0.1253], ["Ga", 0.1667, 0.6667, 0.1673], ["Ga", 0.3333, 1.0, 0.1673], ["Ga", 0.1667, 0.1667, 0.1673], ["Ga", 0.3333, 0.5, 0.1673], ["Ga", 0.5, 0.8333, 0.1673], ["Ga", 0.5, 0.3333, 0.1673], ["Ga", 0.6667, 0.6667, 0.1673], ["Ga", 0.8333, 1.0, 0.1673], ["Ga", 0.6667, 0.1667, 0.1673], ["Ga", 0.8333, 0.5, 0.1673], ["Ga", 0.0, 0.8333, 0.1673], ["Ga", 1.0, 0.3333, 0.1673], ["N", 0.0, 0.5, 0.1811], ["N", 0.1667, 0.8333, 0.1811], ["N", 0.0, 0.0, 0.1811], ["N", 0.1667, 0.3333, 0.1811], ["N", 0.3333, 0.6667, 0.1811], ["N", 0.3333, 0.1667, 0.1811], ["N", 0.5, 0.5, 0.1811], ["N", 0.6667, 0.8333, 0.1811], ["N", 0.5, 0.0, 0.1811], ["N", 0.6667, 0.3333, 0.1811], ["N", 0.8333, 0.6667, 0.1811], ["N", 0.8333, 0.1667, 0.1811], ["Ga", 0.0, 0.5, 0.2231], ["Ga", 0.1667, 0.8333, 0.2231], ["Ga", 0.0, 0.0, 0.2231], ["Ga", 0.1667, 0.3333, 0.2231], ["Ga", 0.3333, 0.6667, 0.2231], ["Ga", 0.3333, 0.1667, 0.2231], ["Ga", 0.5, 0.5, 0.2231], ["Ga", 0.6667, 0.8333, 0.2231], ["Ga", 0.5, 0.0, 0.2231], ["Ga", 0.6667, 0.3333, 0.2231], ["Ga", 0.8333, 0.6667, 0.2231], ["Ga", 0.8333, 0.1667, 0.2231], ["N", 0.1667, 0.6667, 0.2369], ["N", 0.3333, 1.0, 0.2369], ["N", 0.1667, 0.1667, 0.2369], ["N", 0.3333, 0.5, 0.2369], ["N", 0.5, 0.8333, 0.2369], ["N", 0.5, 0.3333, 0.2369], ["N", 0.6667, 0.6667, 0.2369], ["N", 0.8333, 1.0, 0.2369], ["N", 0.6667, 0.1667, 0.2369], ["N", 0.8333, 0.5, 0.2369], ["N", 0.0, 0.8333, 0.2369], ["N", 1.0, 0.3333, 0.2369], ["H", 0.3333, 1.0, 0.2588], ["H", 0.1667, 0.1667, 0.2588], ["H", 0.3333, 0.5, 0.2588], ["H", 0.5, 0.8333, 0.2588], ["H", 0.6667, 0.6667, 0.2588], ["H", 0.6667, 0.1667, 0.2588], ["H", 0.8333, 0.5, 0.2588], ["H", 0.0, 0.8333, 0.2588], ["H", 1.0, 0.3333, 0.2588], ["O", 0.0009, 0.4715, 0.9594], ["Ta", 0.205, 0.514, 0.6627], ["O", 0.6572, 0.8087, 0.9612], ["O", 0.4426, 0.5398, 0.7506], ["O", 0.4418, 0.7703, 0.7312], ["O", 0.9232, 0.4536, 0.8178], ["O", 0.3475, 0.6891, 0.9625], ["La", 0.7773, 0.1631, 0.7421], ["La", 0.1118, 0.6775, 0.8031], ["O", 0.3356, 0.1903, 0.6443], ["La", 0.6418, 0.8283, 0.8204], ["Ta", 0.5873, 0.7206, 0.7377], ["La", 0.5478, 0.4036, 0.8691], ["O", 0.0097, 0.0346, 0.9561], ["O", 0.6691, 0.2595, 0.8656], ["N", 0.5111, 0.5465, 0.819], ["O", 0.212, 0.5099, 0.7942], ["O", 0.2656, 0.2326, 0.702], ["O", 0.6741, 0.0751, 0.6969], ["O", 0.845, 0.6419, 0.6386], ["O", 0.3208, 0.4821, 0.8683], ["La", 0.1743, 0.975, 0.6752], ["O", 0.8111, 0.1274, 0.9023], ["Ta", 0.3519, 0.3546, 0.6675], ["O", 0.5044, 0.4785, 0.9624], ["O", 0.3072, 0.2038, 0.8645], ["O", 0.6916, 0.3157, 0.7308], ["Ta", 0.3585, 0.8354, 0.9371], ["La", 0.6322, 0.225, 0.6727], ["O", 0.9969, 0.8358, 0.9081], ["La", 0.6854, 0.634, 0.6747], ["N", 0.0268, 0.0716, 0.878], ["Ta", 0.9791, 0.6174, 0.662], ["O", 0.7917, 0.1531, 0.9614], ["N", 0.1123, 0.9033, 0.8082], ["O", 0.3667, 0.9786, 0.6979], ["O", 0.2069, 0.3688, 0.9628], ["La", 0.6269, 0.1544, 0.9235], ["Ta", 0.6021, 0.1471, 0.8302], ["La", 0.9438, 0.8772, 0.7755], ["La", 0.9929, 0.284, 0.8025], ["O", 0.6906, 0.8454, 0.7669], ["O", 0.6671, 0.8283, 0.6448], ["O", 0.8755, 0.0531, 0.8244], ["O", 0.1348, 0.7918, 0.6419], ["O", 0.2218, 0.6812, 0.9125], ["O", 0.4991, 0.8493, 0.9124], ["O", 0.6887, 0.6149, 0.7283], ["Ta", 0.1177, 0.1386, 0.732], ["O", 0.4976, 0.4924, 0.6408], ["O", 0.9054, 0.6425, 0.7739], ["La", 0.962, 0.8244, 0.8537], ["O", 0.8045, 0.6343, 0.9584], ["O", 0.7048, 0.1539, 0.797], ["O", 0.3709, 0.1621, 0.7616], ["La", 0.7764, 0.8362, 0.9236], ["O", 0.6051, 0.5805, 0.9108], ["La", 0.7234, 0.5227, 0.8059], ["La", 0.9971, 0.2583, 0.9389], ["O", 0.0352, 0.5033, 0.638], ["O", 0.5479, 0.2878, 0.8198], ["O", 0.9884, 0.7343, 0.6919], ["O", 0.4829, 0.9967, 0.9616], ["Ta", 0.3377, 0.521, 0.8266], ["O", 0.7602, 0.8663, 0.8701], ["O", 0.2049, 0.3023, 0.9094], ["La", 0.9137, 0.4575, 0.866], ["O", 0.3479, 0.9757, 0.9101], ["N", 0.3392, 0.5109, 0.688], ["O", 0.812, 0.1936, 0.6426], ["N", 0.1862, 0.3452, 0.6445], ["O", 0.9991, 0.2863, 0.8592], ["La", 0.005, 0.6486, 0.9316], ["O", 0.1035, 0.5631, 0.6907], ["O", 0.8174, 0.4649, 0.6784], ["N", 0.103, 0.9633, 0.7295], ["La", 0.9095, 0.5447, 0.731], ["O", 0.6596, 0.8054, 0.7006], ["Ta", 0.173, 0.2637, 0.8689], ["O", 0.1648, 0.6986, 0.7528], ["La", 0.2883, 0.1416, 0.8094], ["O", 0.3303, 0.6733, 0.641], ["O", 0.1881, 0.841, 0.9588], ["O", 0.6473, 0.3219, 0.9627], ["La", 0.1831, 0.051, 0.9195], ["O", 0.4136, 0.008, 0.8287], ["La", 0.344, 0.8316, 0.8683], ["Ta", 0.8528, 0.0673, 0.8657], ["O", 0.3864, 0.716, 0.8309], ["O", 0.6433, 0.0152, 0.8515], ["La", 0.4807, 0.8519, 0.6792], ["O", 0.7879, 0.4592, 0.9131], ["O", 0.0082, 0.9938, 0.644], ["O", 0.7831, 0.5625, 0.8537], ["O", 0.804, 0.7604, 0.8149], ["La", 0.5047, 0.362, 0.7356], ["La", 0.2282, 0.5376, 0.7407], ["La", 0.3061, 0.938, 0.7441], ["O", 0.9733, 0.3778, 0.7518], ["La", 0.3712, 0.5323, 0.9289], ["O", 0.5291, 0.382, 0.6858], ["La", 0.8532, 0.0437, 0.6707], ["Ta", 0.6419, 0.4609, 0.9374], ["N", 0.9535, 0.1224, 0.7166], ["O", 0.0996, 0.6978, 0.8565], ["O", 0.505, 0.2995, 0.9161], ["O", 0.0942, 0.1578, 0.7723], ["O", 0.5028, 0.0177, 0.6433], ["O", 0.2061, 0.306, 0.8259]]}, "definitions": "The barrier for holes is the channel's valence edge less the insulator's, and that for electrons is the insulator's conduction edge less the channel's. By our own rule, the glass's valence edge passes over one filled level for every 20 anions, which in oxides usually puts it 0.2 to 0.7 eV under the highest, and with nitrogen can put it further. Its conduction edge passes over up to as many empty levels that are spread over fewer than ten atoms.", "run_times": ["r²SCAN and HSE06 on the channel's crystal (4 atoms): 11 s on 16 vCPUs (Intel Xeon).", "melt, quench and vibrations of the glass with PET-MAD, 6 runs (92 atoms): 1,870 to 2,048 s each on 4 vCPUs (AMD EPYC).", "r²SCAN relaxation of the glass in the DFT code, 6 runs (92 atoms): 279 to 1,117 s each on 16 vCPUs (AMD EPYC, Intel Xeon).", "levels of the glass in the DFT code, once with HSE06 and twice with dielectric-dependent PBE0, 6 runs (92 atoms): 365 to 892 s each on 16 vCPUs (Intel Xeon).", "melt and quench of the insulator on the channel with PET-MAD, 10 runs (277 atoms): 1,135 to 2,462 s each on 16 vCPUs (AMD EPYC).", "r²SCAN relaxation of the stack in the DFT code, 10 runs (367 atoms): 418 to 1,374 s each on 16 vCPUs (AMD EPYC, Intel Xeon)."]}